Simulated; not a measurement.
{"formula": "MgZn12", "space_group": "I4/mmm", "property": "orbital make-up of the electronic states", "method": {"name": "r²SCAN, with Löwdin's projections of the states", "program": "our DFT code", "known_error": "In our tests on 61 crystals, our DFT code and VASP agreed within 0.05 eV on a centre and 1 point on a share nine times in ten, but another choice of orbitals often changes a share by 10 to 60% of itself, and typically moves a centre by 0.1 eV, or by 0.3 for an early metal's d and 0.7 for a metal's p."}, "notes": ["Our DFT code projects the states on free atoms' orbitals, made orthogonal by Löwdin's method, and our own script averages over energy, so counts and shares are approximate.", "A shell's centre is the mean energy of the middle 80% of its filled states, over all its element's atoms, and its marks are the means around their 10% and 90% points. Its count includes its share of the bonds, so a formally empty shell has one too.", "In our tests against measurement (in arXiv:1505.05245 and arXiv:2007.11150), r²SCAN put the d states of Zn and Cd 1.6 to 3.2 eV too high.", "Energies are from the Fermi level, and states are counted down to −17 eV. A shell may have gaps between its marks, so its centre is a mean and needn't be a level. Weight in a distant band can pull a mark far out, and the centre too.", "Densities of states are of both spins, and are converged to about 5%, except beside narrow peaks and in dips. Those at the Fermi level are averaged over about 0.1 eV, so beside a steep edge they take in its tail."], "caution": "Some of these results are doubtful; see the notes after them.", "values": {"filled_shells": {"Zn 3d": {"electrons_per_atom": 10.0, "centre_eV": -7.96, "lower_mark_eV": -8.7, "upper_mark_eV": -7.4}}, "states_at_the_fermi_level_per_eV_per_atom": 0.25, "mean_states_per_eV_per_atom_in_ranges_from_the_fermi_level": {"−1.5 to 0 eV": 0.26, "−0.3 to 0 eV": 0.27, "0 to 0.3 eV": 0.25, "0 to 1.5 eV": 0.24}, "shares_at_the_fermi_level_percent": {"Zn 3d": 2, "the rest": 98}, "states_at_the_fermi_level_per_eV_per_atom_of_its_element": {"Zn 3d": 0.007}}, "structure": {"cell": {"a": 8.734, "c": 5.109}, "sites": [["Mg", "2a", 0, 0, 0], ["Zn", "8f", 0.25, 0.25, 0.25], ["Zn", "8i", 0.3519, 0, 0], ["Zn", "8j", 0.2829, 0.5, 0]], "relaxed_in": "r²SCAN", "starting_structure": "a calculated one from the Alexandria database"}, "ground_state": {"method": "r²SCAN", "program": "our DFT code", "energy_above_hull_meV_per_atom": 36, "magnetic_order": "none"}, "notes_on_the_results": {"notes": ["Within 1.5 eV of the Fermi level the density of states, per eV and atom and averaged over about 0.1 eV, is highest (0.36) at −0.40 eV. Within 1.5 eV of the Fermi level it is lowest (0.19) at +0.70 eV.", "The rest of the states lies in shells that aren't named, such as most elements' outer s, or in no orbital, as between the atoms. At the Fermi level it is so large that the named shells are a poor description. Most metals' empty p shells aren't projected on, so their neighbours' counts and shares take in part of that weight."]}, "run_times": {"this_property": ["Our DFT code, r²SCAN single point with density of states (13 atoms, 8×8×8 k-mesh, 15×15×15 k-mesh for the density of states): 31 s on 16 vCPUs (AMD EPYC)."]}}